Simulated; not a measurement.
{"formula": "VPd5Pt2", "space_group": "Pbam", "property": "orbital make-up of the electronic states", "method": {"name": "r²SCAN, with Löwdin's projections of the states", "program": "our DFT code", "known_error": "In our tests on 61 crystals, our DFT code and VASP agreed within 0.05 eV on a centre and 1 point on a share nine times in ten, but another choice of orbitals often changes a share by 10 to 60% of itself, and typically moves a centre by 0.1 eV, or by 0.3 for an early metal's d and 0.7 for a metal's p."}, "notes": ["Our DFT code projects the states on free atoms' orbitals, made orthogonal by Löwdin's method, and our own script averages over energy, so counts and shares are approximate.", "A shell's centre is the mean energy of the middle 80% of its filled states, over all its element's atoms, and its marks are the means around their 10% and 90% points. Its count includes its share of the bonds, so a formally empty shell has one too.", "Energies are from the Fermi level, and states are counted down to −12 eV, or −17 for V 3d. A shell may have gaps between its marks, so its centre is a mean and needn't be a level. Weight in a distant band can pull a mark far out, and the centre too.", "Densities of states are of both spins, and are converged to about 5%, except beside narrow peaks and in dips. Those at the Fermi level are averaged over about 0.1 eV, so beside a steep edge they take in its tail.", "The rest of the states lies in shells that aren't named, such as most elements' outer s, or in no orbital, as between the atoms. Most metals' empty p shells aren't projected on, so their neighbours' counts and shares take in part of that weight.", "These states are calculated without spin–orbit coupling, which would split Pt 5d.", "The remaining notes are on the crystal's structure and ground state.", "r²SCAN can give a metal moments that are too large, or that the real one lacks, and can choose the wrong order."], "values": {"filled_shells": {"V 3d": {"electrons_per_atom": 3.6, "centre_eV": -2.27, "lower_mark_eV": -5.0, "upper_mark_eV": -0.3}, "Pd 4d": {"electrons_per_atom": 9.3, "centre_eV": -2.91, "lower_mark_eV": -5.2, "upper_mark_eV": -0.7}, "Pt 5d": {"electrons_per_atom": 9.0, "centre_eV": -3.31, "lower_mark_eV": -5.3, "upper_mark_eV": -0.8}}, "states_at_the_fermi_level_per_eV_per_atom": 0.96, "mean_states_per_eV_per_atom_in_ranges_from_the_fermi_level": {"−1.5 to 0 eV": 1.33, "−0.3 to 0 eV": 1.24, "0 to 0.3 eV": 0.8, "0 to 1.5 eV": 0.73}, "shares_at_the_fermi_level_percent": {"Pd 4d": 50, "Pt 5d": 23, "V 3d": 19, "the rest": 8}, "states_at_the_fermi_level_per_eV_per_atom_of_its_element": {"V 3d": 1.43, "Pd 4d": 0.77, "Pt 5d": 0.89}}, "structure": {"cell": {"a": 5.519, "b": 11.008, "c": 3.882}, "sites": [["V", "2a", 0, 0, 0], ["Pd", "2c", 0, 0.5, 0], ["Pd", "4g", 0.0008, 0.2447, 0], ["Pd", "4h", 0.25, 0.1245, 0.5], ["Pt", "4h", 0.2412, 0.8809, 0.5]], "relaxed_in": "r²SCAN", "starting_structure": "a calculated one from the Alexandria database"}, "ground_state": {"method": "r²SCAN", "program": "our DFT code", "energy_above_hull_meV_per_atom": 6, "magnetic_order": "ferromagnetic"}, "notes_on_the_results": {"notes": ["Within 1.5 eV of the Fermi level the density of states, per eV and atom and averaged over about 0.1 eV, is highest (1.58) at the lower end of that range. Within 1.5 eV of the Fermi level it is lowest (0.54) at +1.00 eV."]}, "run_times": {"this_property": ["Our DFT code, r²SCAN single point with density of states, 2 runs (16 atoms, 252 k-points, 1,224-point k-mesh for the density of states, spin-polarised): 2.0 to 2.7 min each on 16 vCPUs (AMD EPYC)."]}}